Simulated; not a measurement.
{"formula": "KCeGeSe4", "space_group": "P2_1", "property": "core-level shift in X-ray photoemission", "of": {"line": "Ge 3d", "reference": "germanium, in space group 227"}, "method": {"name": "r²SCAN without spin–orbit coupling, with a core electron taken out of one atom in a supercell of 56 atoms, and the valence electrons relaxed (ΔSCF). Our own script subtracts the reference crystal's result", "program": "VASP 6.6.1, with our DFT code and pydefect 0.10.1 for a charged supercell's images", "known_error": "Our only tests on magnets were ten lines of Fe, Co, Ni, NiO, Co₃Sn₂S₂, CuBi₂O₄ and VN (to which r²SCAN gives moments), of which divalent Cu's lay 1.5 eV below the measured one, and the others from 0.7 below to 0.4 above, while in ionic oxides without moments most lines were about 1 eV too high."}, "notes": ["Counted from the valence band's top, as the known error's measurements of such crystals are too, a shift tells as much of that top as of the atom's charge. Counted from the Fermi level, as most spectra are, the line would lie higher by up to that top's real distance from the conduction band. The top is r²SCAN's, whose error differs between kinds of state, so a small shift between two crystals with unlike tops may be the functional's.", "The f states of Ce are treated as ordinary bands, without spin–orbit coupling or a correction for their correlation. If they lie at the valence band's top, the energy, which is counted from there, is less sure than usual.", "The reference is counted from its valence band's top, so the shift is higher than it would be from its Fermi level, by up to its gap. The reference's hole is corrected for its periodic images, and that is subtracted with it.", "A positive shift is a higher binding energy than the reference's. The initial-state part is from the level's depth in the ground state, and the screening part is positive where the hole is screened less well than in the reference. Satellites, vibrations and surfaces are left out.", "The level's depth is from the crystal's own cell, and the screening part from two runs of the supercell with the same settings, with the hole and without. There the hole's atom is a species of its own, and the others may have softer PAW files.", "The reference was calculated at its measured structure.", "The remaining notes are on the crystal's structure and ground state.", "r²SCAN leaves the 4f electron of trivalent Ce at the Fermi level, which can make an insulator a metal. A partly filled 4f shell has several states in r²SCAN, and a calculation can end in one that is up to 0.1 eV per atom above the lowest.", "r²SCAN+rVV10 can choose the wrong magnetic order, or give one to a crystal that really has none."], "caution": "Some of these results are doubtful; see the notes after them.", "structure": {"cell": {"a": 6.866, "b": 7.031, "c": 8.885, "beta": 107.93}, "sites": [["K", "2a", 0.2461, 0, 0.4381], ["Ce", "2a", 0.2659, 0.0106, 0.9431], ["Ge", "2a", 0.2838, 0.4752, 0.1841], ["Se", "2a", 0.0779, 0.4228, 0.9208], ["Se", "2a", 0.0865, 0.4723, 0.3549], ["Se", "2a", 0.4678, 0.732, 0.7656], ["Se", "2a", 0.4886, 0.75, 0.22]], "relaxed_in": "r²SCAN+rVV10", "starting_structure": "a calculated one from the Materials Project"}, "values": {"binding_energy_shift_eV": null, "counted_from": "the valence band's top", "reference_counted_from": "the valence band's top"}, "ground_state": {"method": "r²SCAN+rVV10", "program": "our DFT code", "energy_above_hull_meV_per_atom": 0, "magnetic_order": "ferromagnetic", "kind_of_order_is_decided_in_this_method": false}, "notes_on_the_results": {"notes": ["The hole leaves the supercell charged, and the permittivity with which that is corrected for couldn't be calculated. So the energies and their parts from the screening are too low, by up to about 1.5 eV in a supercell of the usual size, and aren't counted as this crystal's values. The range over the sites needs no such correction.", "These are the figures that aren't counted. Ge: 30.31 eV, which is 0.95 higher than in germanium: +0.88 from the level's depth in the ground state, and +0.07 from the screening of the hole.", "The spins were started in the crystal's ferromagnetic order. The reference, germanium, is calculated with no moments allowed, so any shift includes what the moments themselves do.", "The remaining notes are on the crystal's structure and ground state.", "The magnetic order is undecided, since the lowest states are too close to rank with confidence.", "Beside the open 4f shell of trivalent Ce, the gap in r²SCAN+rVV10 usually opens at the 4f levels, and one of this size was typically a third of HSE06's in our tests."]}, "run_times": {"this_property": ["Our DFT code, PBEsol+U DFPT permittivity and Born charges with their ground state, with its SCF unconverged, 2 runs (14 atoms, 80 k-points, spin-polarised): 5.2 to 11 min each on 16 vCPUs (AMD EPYC).", "Our DFT code, r²SCAN DFPT permittivity and Born charges with their ground state (2 atoms, 9×9×9 k-mesh, further k-points of its own for the field's response): 6 s on 4 vCPUs (AMD EPYC).", "pydefect, image-charge correction: 3 s on 4 vCPUs (AMD EPYC).", "Its runs, timed or not, include those on its reference."]}}